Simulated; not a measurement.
{"step": "N–H → bare N + H on a nearby anion", "site": "a dangling bond on N, backed by two Si and one Ga", "place": "1.1 Å into the amorphous Si₃N₄ from interface 1, the Ga face, (0001), of GaN under Si₃N₄", "stack": "Si₃N₄ on the polar faces of GaN", "series": ["the step X–H → bare X + H on a nearby anion (X is the site's own atom), at the dangling bonds in a stack of Si₃N₄ on the polar faces of GaN"], "model": "The clean cell has 292 atoms and is 11.5 × 11.5 Å in the plane. It repeats 12 Å of GaN and 11 Å of amorphous Si₃N₄, with no vacuum. In the plane the GaN has r²SCAN's lattice constant (a = 3.184 Å). The film is one small network of about 3.0 g/cm³, which stands in for the glass. 10% of its atoms are H, which its band edges and permittivity leave out. Interface 1 has 13 Ga–N bonds to the film. Interface 2 has seven N–Si bonds to the film, with three threefold N atoms left unbonded to it. Both faces' bonding was chosen by counting electrons, to fill every bond and to offset the crystal's polarisation. In r²SCAN the highest filled level, which lies mostly on N in the film, is 0.4 eV over the channel's valence edge. The cell has one twofold N atom, five fourfold N atoms and one fivefold Si atom. The cell is one of 48 networks that were annealed by switching bonds under a model of springs, with 21 H atoms on chosen sorts of site. The learned potential PET-MAD relaxed the lowest, and r²SCAN chose among eight for a low energy, a clean gap, a small field in the channel and a usual density. The cell was aged until 47 anneals and pushes with PET-MAD proposed nothing that r²SCAN put 0.01 eV lower. r²SCAN then relaxed its atoms and its period. A real interface has many local structures, and this is only one.", "method": "Plane-wave PAW DFT in our DFT code, with waves that fade out about a cutoff of 510 eV and end at 561, the one k-point (¼, ¼, ¼) and 0.01 eV of Gaussian smearing. A model of springs sketched routes for this step, with its possible partners and the sides from which they meet. A learned potential followed those, and proposed 2 routes. The meta-GGA r²SCAN took a single point at each one's top, and relaxed the ends of each, with all atoms free in a fixed lattice. It ran a climbing-image nudged elastic band of five inner images on 1 of them. The screened hybrid HSE06 then relaxed that route's ends and band again. The values in the double range-separated hybrid HISS are single points on HSE06's structures. The values in the GGA RPBE are single points on r²SCAN's structures. The periodic images of each stage's fitted dipole are removed by this study's own model of layered dielectrics. Every functional's start, top and end were solved with a search for lower electronic states. This is one step at one site of one model, and another mechanism can be lower. The energies have no vibrations, tunnelling or temperature.", "known_errors": "Against 10 measured activation energies of H₂'s reaction with dangling bonds and of the H's loss, with zero-point terms, HSE06 was 0.35 eV off on average (16% of their size). That missed our marks, but beat predicting no change between like cases. The others' mean misses were: HISS 0.36 eV (17%), r²SCAN 0.39 eV (18%). At the Si and Ge of a channel, its barriers counted from H₂ in the gas were on average 0.33 eV too low (21%), and its energies to free an H atom 0.48 eV too high (18%). Some of the measured barriers count from H₂ dissolved in the oxide, which could move that first error by 0.1 eV (6%) either way. Those are all in Si, SiGe, SiC or SiO₂, and no other material's, passivant's or step's energy was checked. In 162 cases drawn at random, a wider search from another seed found a top over 0.1 eV lower in r²SCAN for 11, by up to 1.05 eV (65% of its barrier). In 124 cases, VASP's r²SCAN barrier on the same structures differed by 0.01 eV on average (0.9%).", "conventions": "The reaction energy is the end's less the start's. Each is this route's own local minimum, with the reactants or the products side by side, and their lowest form can lie well under it. Atoms keep their numbers in the clean stack, but for added ones and the site's own H, which follow those, and z runs across the layers. Each near atom is given in one periodic image, so a bond may cross the cell's edge. An IAO charge is an atom's charge in our DFT code's intrinsic atomic orbitals.", "bonds_in_HSE06": {"broken": ["N151–H293"], "formed": ["N276–H293"]}, "barrier_eV": {"HSE06": 2.35, "HISS": 2.55, "r²SCAN": 2.29, "RPBE": 2.14}, "reverse_barrier_eV": {"HSE06": 2.14, "HISS": 2.3, "r²SCAN": 2.09, "RPBE": 2.01}, "reaction_energy_eV": {"HSE06": 0.21, "HISS": 0.25, "r²SCAN": 0.2, "RPBE": 0.13}, "agreement_of_the_functionals": {"spread_of_the_barrier": "0.41 eV, or 17% of HSE06's barrier", "all_give_the_reaction_energy_one_sign": true}, "paths": {"HSE06": {"distance_along_it_angstrom": [0.0, 0.52, 1.05, 1.64, 2.12, 2.64, 3.08], "uncorrected_energy_eV": [0.0, 0.25, 1.03, 2.35, 1.25, 0.4, 0.21], "lengths_angstrom": {"N151–H293": [1.03, 1.02, 1.04, 1.42, 1.97, 2.51, 2.82], "N276–H293": [2.97, 2.6, 2.07, 1.42, 1.06, 1.03, 1.04]}}, "r²SCAN": {"distance_along_it_angstrom": [0.0, 0.51, 1.11, 1.63, 2.14, 2.58, 3.05], "uncorrected_energy_eV": [0.0, 0.24, 1.16, 2.29, 1.17, 0.44, 0.2], "lengths_angstrom": {"N151–H293": [1.03, 1.02, 1.05, 1.44, 2.01, 2.47, 2.83], "N276–H293": [2.96, 2.6, 2.01, 1.43, 1.06, 1.03, 1.04]}}}, "hydrogen's_vibrations_in_r²SCAN": {"moving_atoms_with_all_others_held": ["H293"], "harmonic_modes_per_cm": {"start": [1076, 1186, 2997], "top": ["1695i", 1186, 1635], "end": [1039, 1200, 2945]}, "zero_point_energy_to_add_eV": {"barrier": {"H": -0.151, "D": -0.107}, "reverse_barrier": {"H": -0.147, "D": -0.104}, "reaction_energy": {"H": -0.005, "D": -0.003}}}, "rates": {"about": "Estimates as (kT/h) exp(−barrier/kT), with any zero-point term above, and with no entropy or tunnelling. They are for atoms that already lie as at that end, so the supply of a reactant isn't in them. A barrier under 0.15 eV has none, nor has a path with no top between its ends, or an end that is held or that lies over a dip. The isotope ratio is from the harmonic partition functions of the modes above. An error of 0.1 eV is a factor of 18 at 125 °C, and of 6 at 400 °C.", "forward at 125 °C": {"log10_per_second": {"HSE06": -14.9, "HISS": -17.4, "r²SCAN": -14.2, "RPBE": -12.3}, "spread_in_decades": 5.1, "rate_over_that_with_D_for_every_moving_H": 3.8}, "forward at 400 °C": {"log10_per_second": {"HSE06": -3.3, "HISS": -4.8, "r²SCAN": -2.9, "RPBE": -1.7}, "spread_in_decades": 3.1, "rate_over_that_with_D_for_every_moving_H": 2.3}, "reverse at 125 °C": {"log10_per_second": {"HSE06": -12.3, "HISS": -14.3, "r²SCAN": -11.7, "RPBE": -10.7}, "spread_in_decades": 3.6, "rate_over_that_with_D_for_every_moving_H": 3.6}, "reverse at 400 °C": {"log10_per_second": {"HSE06": -1.8, "HISS": -3.0, "r²SCAN": -1.4, "RPBE": -0.8}, "spread_in_decades": 2.2, "rate_over_that_with_D_for_every_moving_H": 2.2}}, "electrons_in_HSE06": {"gap of GaN, eV": 3.21, "start": {"iao_charges": {"H293": 0.3, "N151": -0.93, "N276": -1.04}}, "top": {"iao_charges": {"H293": 0.32, "N151": -1.02, "N276": -0.96}}, "end": {"iao_charges": {"H293": 0.31, "N151": -1.08, "N276": -0.88}, "localised orbitals over the valence edge of GaN": [{"eV": 0.45, "spin": "both", "filling": 1.0, "largest_shares": {"N151": 0.41, "N185": 0.12, "N243": 0.11, "N253": 0.07}}]}}, "ends_in_HSE06": {"start": [{"atom": "H293", "bonds_angstrom": {"N151": 1.03}}, {"atom": "N151", "bonds_angstrom": {"H293": 1.03, "Si208": 1.824, "Si211": 1.83, "Ga148": 1.969}, "bond_angles_degrees": [104.0, 104.5, 105.1, 106.4, 115.7, 119.5]}, {"atom": "N276", "bonds_angstrom": {"Si218": 1.724, "Si211": 1.727, "Ga141": 1.944}, "bond_angles_degrees": [111.8, 115.3, 121.7]}], "end": [{"atom": "H293", "bonds_angstrom": {"N276": 1.039}}, {"atom": "N151", "bonds_angstrom": {"Si211": 1.715, "Si208": 1.746, "Ga148": 1.895}, "bond_angles_degrees": [106.7, 113.6, 120.8]}, {"atom": "N276", "bonds_angstrom": {"H293": 1.039, "Si218": 1.803, "Si211": 1.886, "Ga141": 2.052}, "bond_angles_degrees": [98.7, 103.7, 109.6, 110.4, 111.2, 120.7]}]}, "near_atoms_in_HSE06_angstrom": {"start": {"H293": [-0.85, -1.13, 0.25], "N276": [0.56, 1.46, -0.02], "N151": [-1.52, -0.47, -0.17], "Si211": [-1.06, 1.17, 0.51], "N261": [2.11, -1.39, 0.04], "Ga141": [0.84, 1.38, -1.94], "Ga148": [-1.36, -0.8, -2.1], "Si193": [1.34, -1.76, 1.52], "N185": [-0.28, -2.27, 1.4], "N275": [-1.23, 1.11, 2.26], "N286": [1.11, -0.42, 2.65], "N123": [-0.9, 0.97, -2.7], "Ga138": [1.77, -1.61, -1.83], "H186": [-0.38, -3.01, 0.71], "Si218": [1.54, 2.67, 0.73], "Si208": [-3.16, -1.1, 0.32], "N253": [-2.32, 2.14, -0.13], "Si199": [-1.7, -2.21, 2.42], "N169": [-3.11, -1.35, 1.99], "N269": [1.97, 2.37, 2.41], "N240": [0.73, 4.14, 0.2], "N243": [-4.23, 0.1, -0.12], "N266": [-3.37, -2.72, -0.21]}, "top, those over 0.1 Å from the start": {"H293": [0.0, 0.0, 0.0], "N276": [0.51, 1.32, -0.02], "N151": [-1.36, -0.38, -0.15], "Si211": [-1.18, 1.25, 0.53], "N185": [-0.26, -2.35, 1.47], "Si208": [-2.99, -1.07, 0.31], "N253": [-2.37, 2.27, -0.12], "N240": [0.66, 4.01, 0.21], "N243": [-4.12, 0.1, -0.13]}, "end, those over 0.1 Å from the start": {"H293": [1.12, 0.45, 0.19], "N276": [0.65, 1.35, 0.01], "Si211": [-1.14, 1.04, 0.51], "N185": [-0.27, -2.35, 1.5], "H186": [-0.45, -2.9, 0.66], "N240": [0.66, 4.04, 0.2]}}, "run_times": ["r²SCAN relaxation in our DFT code (292 atoms): 60 s on 16 vCPUs (AMD EPYC).", "r²SCAN single point with a search for lower states in our DFT code, 4 runs (292 atoms): 124 to 318 s each on 16 vCPUs (AMD EPYC, Intel Xeon).", "sketches of the reaction's routes from a model of springs: 4 s on 2 vCPUs (AMD EPYC).", "searches for saddles and their ends with a learned potential, and not DFT (292 atoms): 14 s on one shared H100.", "r²SCAN single point in our DFT code, 2 runs (292 atoms): 72 to 92 s each on 16 vCPUs (Intel Xeon 6975P-C).", "r²SCAN relaxation of a reaction's end in our DFT code, 4 runs (292 atoms): 100 to 191 s each on 16 vCPUs (AMD EPYC, Intel Xeon, Intel Xeon Platinum 8488C).", "r²SCAN elastic band in our DFT code (292 atoms): 1,377 s on 16 vCPUs (AMD EPYC 9755).", "HSE06 relaxation in our DFT code (292 atoms): 520 s on 16 vCPUs (AMD EPYC).", "HSE06 single point with a search for lower states in our DFT code (292 atoms): 599 s on 32 vCPUs (AMD EPYC).", "HSE06 relaxation of a reaction's end in our DFT code (292 atoms): 404 s on 16 vCPUs (AMD EPYC).", "HSE06 relaxation of a reaction's end in our DFT code (292 atoms): 14 s on one H100.", "HSE06 elastic band in our DFT code (292 atoms): 82 s on one H100.", "HSE06 single point with a search for lower states in our DFT code, 3 runs (292 atoms): 39 to 42 s each on one H100.", "HISS single point with a search for lower states in our DFT code, 3 runs (292 atoms): 54 to 60 s each on one H100.", "HISS single point with a search for lower states in our DFT code (292 atoms): 620 s on 32 vCPUs (AMD EPYC).", "RPBE single point with a search for lower states in our DFT code, 4 runs (292 atoms): 104 to 213 s each on 16 vCPUs (AMD EPYC, Intel Xeon).", "r²SCAN displacements of hydrogen in our DFT code, 3 runs (292 atoms): 272 to 485 s each on 16 vCPUs (AMD EPYC, Intel Xeon)."]}